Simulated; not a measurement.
{"formula": "Ca6RhAg5", "space_group": "Cmmm", "property": "relaxed structure and formation energy", "method": {"name": "r²SCAN", "program": "dft", "known_error": "On alloys and other crystals with few anions or none in our tests, it missed measured formation enthalpies by 0.05 eV per atom and volumes by 1.5% on average. Its competing phases and elements may have used any of our builds. Put on one zero, their energies agreed within 0.13 meV per atom in nine of ten, but about one magnetic run in fifty ended in another state."}, "notes": ["A learned potential took the relaxation's first steps, and DFT finished it. No distortion of lower symmetry was looked for, except any that an order of spins or orbitals brings, so the crystal may be unstable against one.", "The hull is built from a list of measured and predicted phases of these elements, in the same method. Most of those were relaxed by a learned potential and then loosely by DFT, which in a few left the potential's cell as it was.", "In our tests the cohesive energies of 22 transition metals missed by 0.4 eV per atom on average, and a compound carries its elements' errors in proportion.", "The states at the Fermi level are averaged over about 0.1 eV.", "A label such as Ca1 counts that element's sites, in the structure's order.", "The formation energy is relative to fcc Ca, fcc Rh and fcc Ag.", "Our list of phases has no other structure of this formula, so none was compared."], "values": {"formation_energy_eV_per_atom": -0.292, "energy_above_hull_meV_per_atom": 32, "cohesive_energy_eV_per_atom": 2.98, "band_gap_eV": 0.0, "states_at_fermi_level_per_eV_per_atom": 0.58, "unenhanced_sommerfeld_coefficient_mJ_per_K2_per_mol_of_atoms": 1.38, "density_g_per_cm3": 5.1, "volume_Å3_per_atom": 23.96, "magnetic_order": "none", "dimensions_of_bonding": 3, "is_polar": false, "nearest_neighbours_Å": {"Ca–Rh": 3.02, "Ca–Ag": 3.09}, "neighbours": {"Ca1": "2 Rh at 3.09 Å, 6 Ag (2 at 3.13, 2 at 3.21 and 2 at 3.24 Å) and 5 Ca (1 at 3.45 and 4 at 3.55 Å)", "Ca2": "1 Rh at 3.02 Å, 7 Ag at 3.09 to 3.23 Å and 3 Ca (1 at 3.53 and 2 at 3.55 Å)", "Rh": "8 Ca (4 at 3.02 and 4 at 3.09 Å) [cube]", "Ag1": "8 Ca (4 at 3.09 and 4 at 3.21 Å), 2 Rh at 3.64 Å and 4 Ag at 3.66 Å", "Ag2": "8 Ca (4 at 3.12, 2 at 3.13 and 2 at 3.16 Å), 4 Ag (2 at 3.56 and 2 at 3.64 Å) and 2 Rh at 3.66 Å", "Ag3": "8 Ca (4 at 3.18, 2 at 3.23 and 2 at 3.24 Å) and 6 Ag (2 at 3.56, 2 at 3.64 and 2 at 3.66 Å)"}, "lowest_mixture_of_other_formulas": [{"formula": "CaAg", "space_group": "Pnma", "share_of_atoms": 0.806, "formation_energy_eV_per_atom": -0.308, "structure_is_by_analogy": true}, {"formula": "Ca5Rh2Ag", "space_group": "I4/mcm", "share_of_atoms": 0.111, "formation_energy_eV_per_atom": -0.346, "structure_is_by_analogy": true}, {"formula": "CaRh2", "space_group": "P6_3/mmc", "share_of_atoms": 0.083, "formation_energy_eV_per_atom": -0.448, "structure_is_by_analogy": true}], "energy_above_that_mixture_meV_per_atom": 32}, "structure": {"cell": {"a": 5.135, "b": 15.367, "c": 7.288}, "sites": [["Ca", "4k", 0, 0, 0.2365], ["Ca", "8n", 0, 0.3405, 0.2425], ["Rh", "2b", 0.5, 0, 0], ["Ag", "2c", 0.5, 0, 0.5], ["Ag", "4i", 0, 0.1699, 0], ["Ag", "4j", 0, 0.1698, 0.5]], "relaxed_in": "r²SCAN", "before_relaxation": {"source": "a calculated one from the Alexandria database", "space_group": "Cmmm", "cell": {"a": 5.162, "b": 15.39, "c": 7.434}, "sites": [["Ca", "4k", 0, 0, 0.2351], ["Ca", "8n", 0, 0.3405, 0.242], ["Rh", "2b", 0.5, 0, 0], ["Ag", "2c", 0.5, 0, 0.5], ["Ag", "4i", 0, 0.1711, 0], ["Ag", "4j", 0, 0.1701, 0.5]]}}, "notes_on_the_results": {"notes": ["The CaAg in the mixture lies 2 meV per atom below a measured form, which is in space group Cmcm (COD 1509163).", "No lower state came from starting with parallel or opposed spins."]}, "run_times": {"relaxation_and_ground_state": ["The learned potential PET-MAD, first guess at the structure, which DFT may not use (12 atoms): 12 s on 4 vCPUs (AMD EPYC).", "r²SCAN single point, 2 runs (12 atoms): 16 s (144 k-points, light settings) and 26 s (48 k-points, spin-polarised) on 4 vCPUs (AMD EPYC).", "r²SCAN single point, 9 runs: from 10 s (12 atoms, 144 k-points, spin-polarised, light settings) to 31 s (24 atoms, 72 k-points, spin-polarised, light settings) on 16 vCPUs, summing to 2.3 min.", "r²SCAN relaxation (12 atoms, 144 k-points, 4 steps): 14 s on 16 vCPUs (AMD EPYC).", "r²SCAN single point with band energies (12 atoms, 160 k-points, bands at 152 k-points): 19 s on 16 vCPUs (AMD EPYC).", "Together these used 49 vCPU-minutes."]}}